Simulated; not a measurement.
{"formula": "Cu2InAlSeS3", "space_group": "P1", "property": "electronic permittivity and Born charges", "method": {"name": "HSE06 perturbation theory, with the ions held, on the structure from r²SCAN", "program": "dft", "known_error": "In our tests of HSE06 on 19 crystals without moments, the electronic permittivity was typically 2% from the measured one, and at worst 35% too low."}, "notes": ["Those differ slightly, which adds to the error of any difference between the runs, and can by itself fail a check.", "The indices and the reflectance, at normal incidence, hold well below the gap and above the vibrations, and the polarisability is by Clausius and Mossotti's relation. A single permittivity is a mean over directions, and the single index and the reflectance follow from the mean electronic permittivity. The principal indices are listed lowest first, and the birefringence is their spread.", "Tensors have x along a and y in the plane of a and b, and a Born tensor is that of the atom at its site's listed position, with a row for each direction of the field. An element's sites are numbered in the structure's order.", "The structure's stability wasn't tested in HSE06.", "The remaining notes are on the crystal's structure and ground state.", "r²SCAN puts Cu's and Ag's filled d levels too high, so such a compound's gap is typically 0.6 to 1.1 eV too narrow, and can close."], "caution": "Some of these results are doubtful; see the notes after them.", "structure": {"cell": {"a": 5.475, "b": 5.48, "c": 6.693, "alpha": 113.85, "beta": 114.16, "gamma": 90.2}, "sites": [["Cu", "1a", 0, 0, 0], ["Cu", "1a", 0.2052, 0.7333, 0.4714], ["In", "1a", 0.7319, 0.26, 0.4843], ["Al", "1a", 0.4743, 0.516, 0.9921], ["Se", "1a", 0.5916, 0.1204, 0.7517], ["S", "1a", 0.1283, 0.6495, 0.753], ["S", "1a", 0.3371, 0.392, 0.2228], ["S", "1a", 0.8527, 0.8568, 0.2224]], "relaxed_in": "r²SCAN", "starting_structure": "a calculated one from the Open Quantum Materials Database"}, "values": {"electronic_permittivity": 6.37, "refractive_index": 2.52, "principal_refractive_indices": [2.51, 2.528, 2.536], "birefringence": 0.027, "reflectance_below_the_gap": 0.187, "electronic_polarisability_Å3_per_formula_unit": 25.1, "electronic_permittivity_tensor": [[6.37, 0, -0.05], [0, 6.39, 0.04], [-0.05, 0.04, 6.36]], "born_charges_e": [{"site": "Cu1", "mean": 0.83, "tensor": [[0.87, -0.06, 0.03], [0, 0.88, -0.06], [0.05, -0.05, 0.73]]}, {"site": "Cu2", "mean": 0.8, "tensor": [[0.75, 0.1, 0.02], [-0.01, 0.79, 0.05], [0.05, 0.07, 0.87]]}, {"site": "In", "mean": 2.91, "tensor": [[2.85, 0.03, 0], [-0.02, 2.85, 0.01], [-0.01, -0.03, 3.04]]}, {"site": "Al", "mean": 2.58, "tensor": [[2.53, -0.36, -0.02], [0.34, 2.54, 0.01], [-0.01, 0.01, 2.67]]}, {"site": "Se", "mean": -1.61, "tensor": [[-1.69, 0.15, 0.53], [0.01, -1.48, -0.07], [0.46, -0.14, -1.66]]}, {"site": "S1", "mean": -1.85, "tensor": [[-1.93, 0.08, -0.66], [-0.07, -1.72, 0.02], [-0.61, 0.13, -1.9]]}, {"site": "S2", "mean": -1.84, "tensor": [[-1.69, -0.01, 0.09], [-0.09, -1.94, 0.66], [0.17, 0.59, -1.88]]}, {"site": "S3", "mean": -1.83, "tensor": [[-1.69, 0.07, 0.01], [-0.16, -1.92, -0.62], [-0.09, -0.58, -1.87]]}]}, "ground_state": {"method": "r²SCAN", "program": "dft", "energy_above_hull_meV_per_atom": 25, "magnetic_order": "none"}, "notes_on_the_results": {"notes": ["The field's k-mesh was a little too coarse. So HSE06's response is corrected by two thirds of the change that r²SCAN shows from that mesh to a converged one, since HSE06's electronic permittivity changed by about that share in our tests. Uncorrected, the mean electronic permittivity is 6.18.", "Where the gap without exact exchange is narrow or closed, as it is here, HSE06's electronic permittivity can be far off."]}, "run_times": {"this_property": ["HSE06 single point (8 atoms, 4×4×4 k-mesh): 25 s on 16 vCPUs (AMD EPYC).", "HSE06 DFPT permittivity and Born charges with their ground state (8 atoms, 4×4×4 k-mesh): 10 min on 16 vCPUs (AMD EPYC).", "r²SCAN DFPT permittivity and Born charges with their ground state (8 atoms, 4×4×4 k-mesh): 51 s on 16 vCPUs (AMD EPYC).", "r²SCAN DFPT permittivity and Born charges with their ground state (8 atoms, 150 k-points, 448-point k-mesh for the density and further k-points of its own for the field's response): 2.0 min on 16 vCPUs (AMD EPYC).", "Together these used 3.6 vCPU-hours."]}}